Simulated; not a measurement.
{"formula": "Ce2OBr3", "space_group": "C2/m", "property": "band gap", "method": {"name": "HSE06, without phonons or spin–orbit coupling", "program": "dft", "known_error": "We have no test on such magnets, and in our tests on 44 magnetic insulators of 3d metals HSE06 missed the measured gap by 0.7 eV on average."}, "notes": ["The least direct gap is taken within one spin.", "Coordinates of k are in the reciprocal axes of the conventional cell.", "The remaining notes are on the crystal's structure and ground state.", "r²SCAN leaves the 4f electron of trivalent Ce at the Fermi level, which can make an insulator a metal. A partly filled 4f shell has several states in r²SCAN, and a calculation can end in one that is up to 0.1 eV per atom above the lowest.", "r²SCAN+rVV10 can choose the wrong magnetic order, or give one to a crystal that really has none."], "caution": "The crystal's structure or ground state is in some doubt; see the notes after the results.", "values": {"band_gap_eV": 1.24, "gap_type": "indirect", "valence_top_at": "zone-boundary point k = (0.5, 0.5, 0)", "conduction_bottom_at": "zone-boundary point k = (0, 0, 0.5)", "least_direct_gap_eV": 1.53, "least_direct_gap_at": "zone-boundary point k = (0, 0, 0.5)"}, "structure": {"cell": {"a": 16.612, "b": 4.114, "c": 10.905, "beta": 118.35}, "sites": [["Ce", "4i", 0.0855, 0, 0.4504], ["Ce", "4i", 0.3697, 0, 0.2156], ["O", "4i", 0.0766, 0, 0.6615], ["Br", "4i", 0.1599, 0, 0.0124], ["Br", "4i", 0.2658, 0, 0.3791], ["Br", "4i", 0.4491, 0, 0.7771]], "relaxed_in": "r²SCAN+rVV10", "starting_structure": "a calculated one from the Alexandria database"}, "ground_state": {"method": "r²SCAN+rVV10", "program": "dft", "energy_above_hull_meV_per_atom": 16, "band_gap_eV": 0.43, "magnetic_order": "ferrimagnetic", "kind_of_order_is_decided_in_this_method": false}, "notes_on_the_results": {"notes": ["Both edges belong to the minority spin.", "HSE06's result is from a start with the d or f orbitals filled another way.", "From the usual start a spin shrank or turned over, and the run ended 8 meV per atom higher, with no atom moved.", "The remaining notes are on the crystal's structure and ground state.", "The crystal's strongest bonds, judged by their lengths, formed layers before its relaxation, and now form a three-dimensional network.", "The magnetic order is undecided, since the runs disagree on how the lowest states rank."]}, "run_times": {"this_property": ["HSE06 single point with band energies, with its SCF unconverged (12 atoms, 24 k-points, bands at 3 k-points, spin-polarised): 1.8 min on 16 vCPUs (Intel Xeon).", "HSE06 single point with band energies, 2 runs (12 atoms, 24 k-points, bands at 3 k-points, spin-polarised): 11 to 38 min each on 16 vCPUs (Intel Xeon).", "PBEsol+U single point, with its SCF unconverged (12 atoms, 12 k-points, spin-polarised): 5.2 min on 4 vCPUs (Intel Xeon).", "PBEsol+U single point, 2 runs (12 atoms, 12 k-points, spin-polarised): 42 s to 7.3 min each on 4 vCPUs (Intel Xeon).", "PBEsol+U search for the lowest filling of the orbitals (12 atoms, 12 k-points, spin-polarised, light settings): 88 s on 4 vCPUs (Intel Xeon).", "Together these used 14 vCPU-hours."]}}